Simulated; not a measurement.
{"formula": "TlCuSbSe3", "space_group": "P2_1/m", "property": "optical response and colour of a metal", "method": {"name": "r²SCAN+rVV10", "program": "dft", "known_error": "In our tests on 21 metals, its reflectance near 633 nm missed the measured one by 4 percentage points in the median, but by 19 to 28 in copper, TiN and AuAl₂, and in an earlier test by 38 in VN."}, "notes": ["The spectrum is that of independent particles, without local fields or spin–orbit coupling. The free electrons' damping isn't calculated, but taken as 0.1 eV. The transitions between bands are smeared by 0.1 eV, and their lifetimes, which would smooth peaks and dips, are left out.", "A reflectance is a flat surface's at normal incidence, and the colour is that of its mirror reflection in daylight. They and ε are means over polarisations. The film is free-standing and has that mean ε, and the sunlight is AM1.5G. The sphere is far smaller than the wavelength, and a value for a range is a mean over photon energy.", "The lowest plasmon is taken as the first energy at which ε₁ rises through zero with an ε₂ under 2, or under 5 if that zero is sharp. The strongest peak of energy loss can lie far higher. Over 8 eV ε₁ often grazes zero, so the plasmon can be many eV wide, and another zero could have counted. Its energy hasn't been tested against measurement."], "structure": {"cell": {"a": 9.004, "b": 3.949, "c": 9.072, "beta": 107.05}, "sites": [["Tl", "2e", 0.1905, 0.25, 0.2326], ["Cu", "2e", 0.0716, 0.25, 0.5718], ["Sb", "2e", 0.669, 0.25, 0.1449], ["Se", "2e", 0.1127, 0.25, 0.8579], ["Se", "2e", 0.5448, 0.25, 0.823], ["Se", "2e", 0.7872, 0.25, 0.4693]], "relaxed_in": "r²SCAN+rVV10", "starting_structure": "a calculated one from the Alexandria database"}, "values": {"unscreened_plasma_energy_of_free_electrons_eV": 2.15, "least_unscreened_plasma_energy_over_polarisations_eV": 1.27, "polarisation_of_plasmon_and_onset": "in the direction in which the crystal conducts best", "lowest_plasmon_eV": 15.18, "interband_onset_eV": null, "reflectance_percent": {"450 nm": 44, "550 nm": 40, "633 nm": 39, "650 nm": 38}, "permittivity_at_633_nm": {"ε1": 15, "ε2": 9.1}, "interband_ε2": {"0.5 eV": 19, "0.75 eV": 13, "1 eV": 11, "1.25 eV": 5.2, "1.5 eV": 3.5, "2 eV": 9.8, "3 eV": 16, "5 eV": 7.8}, "colour_CIELAB": {"L*": 70, "a*": 1, "b*": -4, "C*": 4}, "sunlight_absorbed_by_an_opaque_piece_percent": 61, "daylight_through_a_10_nm_film_percent": 33, "width_of_hyperbolic_range_eV": 0.0, "absorption_of_a_small_sphere_in_water_um2_per_um3": {"400 to 700 nm": 8.2, "700 to 1350 nm": 5.2}, "mean_interband_ε2_from_800_to_2500_nm": 9.7}, "ground_state": {"method": "r²SCAN+rVV10", "program": "dft", "energy_above_hull_meV_per_atom": 28, "magnetic_order": "none"}, "notes_on_the_results": {"notes": ["The free electrons' plasma energy is 2.15 eV (2.7 along b, 2.2 at 49° from a and 1.3 at 32° from c). The plasmon is given for light polarised in the direction in which the crystal conducts best. That polarisation's ε₁ first rises through zero at 0.87 eV, but with an ε₂ of 14 that is too damped to count as a plasmon. The lowest zero that is sharp, or has little loss, is the plasmon at 15.18 eV.", "Up to 8 eV, the mean ε₂ of the transitions between bands has a local peak of 17 at 3.2 eV. For light polarised in the direction in which the crystal conducts best, the ε₂ of the transitions between bands is already over 1 at 0.3 eV, the lowest energy that is looked at, so no onset is given. A clear window, in which it stays under 1 just above the plasmon, is looked for only where the plasmon lies under 5 eV.", "At 633 nm, depending on the polarisation, the reflectance runs from 35 to 44%, a contrast of 9 points.", "Between 0.5 and 5 eV, a small sphere of it in water absorbs with its most prominent peak at 1.24 eV, where its cross-section for each volume is 9.1 μm² per μm³ and ε is 0.65 + 7.2i for the polarisation that absorbs most. By 5 eV that cross-section has risen further, to 72. The sphere's plasmon needs ε₁ near −3.5 and a small ε₂.", "From 3.45 eV to 4.72 eV, ε₁ is negative for one polarisation and positive for another, and that is the widest of several such stretches. But to count as hyperbolic it has to be larger in size than ε₂ in both, and no such range is 0.05 eV wide. Within that stretch it comes nearest at 3.88 eV, where ε is −4.2 + 14i at 3° from a and 4.3 + 15i nearly perpendicular to the ab plane."]}, "run_times": {"this_property": ["r²SCAN+rVV10 single point with independent-particle optics (12 atoms, 192 k-points, 96-point k-mesh for the optics, 181 bands, k·p interpolation between the k-points): 80 s on 16 vCPUs (Intel Xeon)."]}}